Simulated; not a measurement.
{"formula": "V6Cr5Co", "space_group": "Immm", "property": "plasma frequency and Fermi velocity", "method": {"name": "r²SCAN", "program": "The DFT code and BoltzTraP2 26.3.1", "known_error": "In our tests on 28 metals, its plasma frequencies missed the measured ones by 13% in the median and were mostly too high, most of all in the magnets Fe and FeSn, at 1.7 and 2.6 times the measured."}, "notes": ["BoltzTraP2 interpolated the bands from 578 irreducible k-points. The sums over the Fermi surface are at 300 K, without spin–orbit coupling. The plasma frequency is Drude's, unscreened. All electrons are taken to have one mean free path λ, which isn't calculated. Correlations that make electrons heavier are left out.", "These are the figures of the magnetic order that is given, and can change much with that order.", "The remaining notes are on the crystal's structure and ground state.", "r²SCAN puts the magnetic metals Cr, Fe and Co too low in energy beside many of their compounds, so one that has been made can seem unstable, most of all where that element is among its competing phases.", "r²SCAN can give a metal moments that are too large, or that the real one lacks, and can choose the wrong order."], "structure": {"cell": {"a": 4.138, "b": 5.855, "c": 12.357}, "sites": [["V", "4g", 0, 0.2478, 0], ["V", "8l", 0, 0.251, 0.333], ["Cr", "2b", 0, 0.5, 0.5], ["Cr", "4i", 0, 0, 0.1665], ["Cr", "4j", 0.5, 0, 0.3352], ["Co", "2c", 0.5, 0.5, 0]], "relaxed_in": "r²SCAN", "starting_structure": "a calculated one from the Alexandria database"}, "values": {"plasma_frequency_eV": 4.42, "rms_fermi_velocity_1e5_m_per_s": 3.88, "resistivity_times_mean_free_path_1e-16_ohm_m2": 11.2, "lowest_plasma_frequency_eV": 3.87, "highest_plasma_frequency_eV": 4.95, "resistivity_times_mean_free_path_along_best_axis_1e-16_ohm_m2": 9.43, "resistivity_times_mean_free_path_along_worst_axis_1e-16_ohm_m2": 13.1, "spin_polarisation_of_current_percent": -31}, "ground_state": {"method": "r²SCAN", "program": "dft", "energy_above_hull_meV_per_atom": 30, "magnetic_order": "ferrimagnetic"}, "notes_on_the_results": {"notes": ["The plasma frequency is 4.95 eV along b, 4.37 along a and 3.87 along c, with a root mean square of 4.42.", "The resistivity times λ is 9.43 × 10⁻¹⁶ Ω m² along b, 11.8 along a and 13.1 along c, with a harmonic mean of 11.2.", "The mean plasma frequency is 2.60 eV for the majority spin and 3.57 eV for the minority spin, which add in squares. In these sums the two spins have 0.13 and 0.48 states per eV and atom, with root-mean-square velocities of 4.89 and 3.55 × 10⁵ m/s. With one relaxation time, the current's spin polarisation is 31%, in favour of the minority spin."]}, "run_times": {"this_property": ["r²SCAN single point with band energies, 6 runs (12 atoms, 576 k-points, spin-polarised): from 33 s (bands at 93 k-points) to 52 s (bands at 320 k-points) on 16 vCPUs, summing to 3.9 min.", "BoltzTraP2, band interpolation and Boltzmann transport, 3 runs (12 atoms): from 5 s (19 bands, 93 irreducible k-points) to 10 s (21 bands, 578 irreducible k-points) on 4 vCPUs (AMD EPYC), summing to 22 s.", "Together these used 64 vCPU-minutes."]}}